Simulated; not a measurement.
{"formula": "In2VO5", "space_group": "Pna2_1", "property": "vacancy", "of": {"defect": "O vacancy", "charge": 0}, "method": {"name": "r²SCAN+U (U = 1 eV on V) supercell, relaxed in a fixed cell", "program": "dft", "known_error": ""}, "notes": ["Only the neutral defect was calculated, though in a crystal with a gap a charged one may cost less.", "An element's sites are numbered in the order in which the structure lists them.", "The remaining notes are on the crystal's structure and ground state.", "r²SCAN+U can choose the wrong magnetic order, or give one to a crystal that really has none.", "A U can give moments to a compound with one d electron that really has none, as it does the metal SrVO₃, and VO₂, whose ions really pair.", "With a U, an order of the d orbitals can distort a crystal far more than it really does."], "caution": "The crystal's structure or ground state is in some doubt; see the notes after the results.", "structure": {"cell": {"a": 7.264, "b": 14.917, "c": 3.458}, "sites": [["In", "4a", 0.1, 0.0836, 0], ["In", "4a", 0.1711, 0.7398, 0.0025], ["V", "4a", 0.1078, 0.423, 0.9766], ["O", "4a", 0.0621, 0.1758, 0.5017], ["O", "4a", 0.0686, 0.4531, 0.4974], ["O", "4a", 0.1269, 0.6499, 0.4986], ["O", "4a", 0.1554, 0.9944, 0.4991], ["O", "4a", 0.2395, 0.3224, 0.0089]], "relaxed_in": "r²SCAN+U (U = 1 eV on V)", "starting_structure": "a measured one from the Crystallography Open Database"}, "values": {"formation_energy_with_its_atom_put_in_its_element_eV": null, "element_as": null, "change_of_net_moment_muB": null}, "ground_state": {"method": "r²SCAN+U", "program": "dft", "energy_above_hull_meV_per_atom": 0, "magnetic_order": "ferromagnetic", "kind_of_order_is_decided_in_this_method": false}, "notes_on_the_results": {"notes": ["Its energy isn't settled. It changes how the orbitals are filled over 5.1 Å away, so the supercell has left the crystal's state. In a supercell of 128 atoms that repeats every 10.0 Å, the calculation gave 3.88 eV for the vacancy on O4, against O₂'s fitted energy. The cell's net moment changed by +2.00 μB. A lone vacancy's energy in this crystal may be very different, so nothing here counts as a value. A learned potential (PET-OMat) gave DFT its first guess.", "The remaining notes are on the crystal's structure and ground state.", "The crystal's relaxation began in space group Pnma with 32 atoms in the primitive cell, and didn't keep that symmetry.", "The magnetic order is undecided, since the lowest states are too close to rank with confidence.", "The gap depends on the order: in r²SCAN+U and on the same k-points, another state, with opposed spins and no net moment, has a gap that is 0.10 eV wider."]}, "run_times": {"this_property": ["The learned potential PET-OMat, relaxations of a supercell with a vacancy (127 atoms, 5 defect positions): 5.9 min on 16 vCPUs (AMD EPYC).", "r²SCAN+U relaxation in a fixed cell, 7 runs (8 k-points, spin-polarised): from 12 min (128 atoms, 18 steps) to 20 min (127 atoms, 36 steps) on 16 vCPUs (AMD EPYC), summing to 1.8 h.", "r²SCAN+U single point (32 atoms, 32 k-points, spin-polarised): 87 s on 4 vCPUs (AMD EPYC).", "r²SCAN+U single point (32 atoms, 128 k-points, spin-polarised): 49 s on 16 vCPUs (AMD EPYC).", "r²SCAN+U relaxation in a fixed cell, 9 runs (127 atoms, 8 k-points, spin-polarised): from 4.0 min (7 steps) to 16 min (21 steps) on 16 vCPUs (AMD EPYC), summing to 1.8 h.", "r²SCAN+U single point, 3 runs (32 k-points, spin-polarised): from 6.8 min (127 atoms) to 16 min (128 atoms) on 16 vCPUs (AMD EPYC), summing to 30 min.", "Together these used 67 vCPU-hours.", "Its runs, timed or not, include those on the perfect crystal, but not any shared ones behind its element's energy."]}}